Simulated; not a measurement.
{"formula": "Y2ScAg", "space_group": "Imm2", "property": "plasma frequency and Fermi velocity", "method": {"name": "r²SCAN", "program": "The DFT code and BoltzTraP2 26.3.1", "known_error": "In our tests on 28 metals, its plasma frequencies missed the measured ones by 13% in the median and were mostly too high, most of all in the magnets Fe and FeSn, at 1.7 and 2.6 times the measured."}, "notes": ["BoltzTraP2 interpolated the bands from 766 irreducible k-points. The sums over the Fermi surface are at 300 K, without spin–orbit coupling. The plasma frequency is Drude's, unscreened. All electrons are taken to have one mean free path λ, which isn't calculated. Correlations that make electrons heavier are left out."], "values": {"plasma_frequency_eV": 2.79, "rms_fermi_velocity_1e5_m_per_s": 2.43, "resistivity_times_mean_free_path_1e-16_ohm_m2": 17.7, "lowest_plasma_frequency_eV": 2.34, "highest_plasma_frequency_eV": 3.23, "resistivity_times_mean_free_path_along_best_axis_1e-16_ohm_m2": 15.7, "resistivity_times_mean_free_path_along_worst_axis_1e-16_ohm_m2": 21.8}, "structure": {"cell": {"a": 3.629, "b": 5.238, "c": 11.146}, "sites": [["Y", "2a", 0, 0, 0], ["Y", "2b", 0, 0.5, 0.2131], ["Sc", "2a", 0, 0, 0.4244], ["Ag", "2b", 0, 0.5, 0.727]], "relaxed_in": "r²SCAN", "starting_structure": "a calculated one from the Alexandria database"}, "ground_state": {"method": "r²SCAN", "program": "dft", "energy_above_hull_meV_per_atom": 62, "magnetic_order": "none"}, "notes_on_the_results": {"notes": ["The plasma frequency is 3.23 eV along a, 2.72 along b and 2.34 along c, with a root mean square of 2.79. On their own k-mesh, these sums have 1.34 states per eV and atom at the Fermi level.", "The resistivity times λ is 15.7 × 10⁻¹⁶ Ω m² along a, 16.6 along b and 21.8 along c, with a harmonic mean of 17.7."]}, "run_times": {"this_property": ["r²SCAN single point with band energies, 4 runs (4 atoms, 432 k-points): from 14 s (bands at 112 k-points) to 27 s (bands at 320 k-points) on 4 vCPUs (AMD EPYC), summing to 90 s.", "r²SCAN single point with band energies (4 atoms, 432 k-points, bands at 766 k-points): 13 s on 16 vCPUs (AMD EPYC).", "BoltzTraP2, band interpolation and Boltzmann transport, 3 runs (4 atoms, 4 bands): from 3 s (112 irreducible k-points) to 5 s (766 irreducible k-points) on 4 vCPUs (AMD EPYC), summing to 11 s.", "Together these used 10 vCPU-minutes."]}}